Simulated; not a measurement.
{"formula": "CaTe", "space_group": "Fm-3m", "property": "the elastic constants, and the bulk, shear and Young's moduli", "method": {"name": "small strains, starting from the crystal as relaxed in MS2", "program": "VASP 6.6.1", "run_in": "MS2", "as_run": ["VASP strained the relaxed crystal, in MS2."], "in_general": "The cell is strained slightly along each independent direction, its atoms are relaxed, and the elastic constants are read from the stresses, in the ground state's own method and magnetic order. The moduli are Hill's means for a dense polycrystal at 0 K. They say how a perfect crystal gives at first, and nothing of when it yields or breaks. Our DFT code, VASP or ABINIT gives the forces and stresses, and our own scripts fit the constants to them. Outside our DFT code they also relax the atoms, and they correct VASP's stress for its cutoff."}, "notes": ["VASP strained the relaxed crystal, in MS2."], "values": {"bulk_modulus_in_GPa": 39, "shear_modulus_in_GPa": 26, "Young's_modulus_in_GPa": 63}, "structure": {"cell": {"a": 6.378}, "sites": [["Ca", "4a", 0, 0, 0], ["Te", "4b", 0.5, 0.5, 0.5]], "relaxed_in": "MS2", "starting_structure": "a measured one from the Crystallography Open Database"}, "notes_on_the_results": {"notes": ["Elastic constants in GPa (atoms relaxed under strains of about 1%): C₁₁ = 90.3, C₁₂ = 13.7, C₄₄ = 19.6.", "A polycrystal, by Hill's mean: bulk modulus 39.2 GPa, shear modulus 25.7 GPa, Young's modulus 63.3 GPa, Poisson's ratio 0.23."]}, "run_times": {"this_calculation": ["The learned potential PET-OMat, finite-difference Hessian to precondition DFT's relaxation, 2 runs (2 atoms): 1 s each on 4 vCPUs (Intel Xeon).", "VASP, MS2 relaxation in a fixed cell for the elastic constants, 2 runs (2 atoms, 7×7×7 k-mesh, 1 step): 24 to 45 s each on 4 vCPUs (Intel Xeon).", "Together these used 4.7 vCPU-minutes."]}}